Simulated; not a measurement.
{"formula": "SrNi4O8", "space_group": "R-3m", "property": "pair of antisites", "of": {"defect": "Ni and Sr on each other's sites", "ends_as": "another defect, in which an exchanged atom lies far from the site that it was given", "charge": 0}, "method": {"name": "r²SCAN+U (U = 2.4 eV on Ni) supercell, relaxed in a fixed cell", "program": "dft", "known_error": "It wasn't checked against measurement; in seven tests a larger cell changed it by up to 0.34 eV, and may change it by more where the two atoms aren't neighbours or leave their sites."}, "notes": ["Two nearby atoms of unlike elements, from among Ni and Sr, were exchanged in an antiferromagnetic supercell of 78 atoms that repeats every 10.5 Å, and all atoms were relaxed in the fixed cell.", "Only the neutral defect was calculated, though in a crystal with a gap a charged one may cost less.", "An element's sites are numbered in the order in which the structure lists them.", "The remaining notes are on the crystal's structure and ground state.", "In our tests on oxides of divalent Mn or Ni, the gap in r²SCAN with a U was mostly too narrow, by up to 1.8 eV.", "r²SCAN+U can choose the wrong magnetic order, or give one to a crystal that really has none."], "caution": "Some of these results are doubtful; see the notes after them.", "structure": {"cell": {"a": 5.667, "c": 17.92}, "sites": [["Sr", "3a", 0, 0, 0], ["Ni", "3b", 0, 0, 0.5], ["Ni", "9d", 0.5, 0, 0.5], ["O", "6c", 0, 0, 0.2198], ["O", "18h", 0.1562, 0.8438, 0.1114]], "relaxed_in": "r²SCAN+U (U = 2.4 eV on Ni)", "starting_structure": "a calculated one from the Materials Project"}, "values": {"energy_to_exchange_two_nearby_atoms_eV": 4.33}, "ground_state": {"method": "r²SCAN+U", "program": "dft", "energy_above_hull_meV_per_atom": 38, "magnetic_order": "antiferromagnetic"}, "notes_on_the_results": {"notes": ["The cheapest pair is Ni1–Sr (4.43 Å), whose exchange takes 4.33 eV.", "The exchanged Sr ends 1.1 Å from the site that it was given, so the energy is that of what the swap turns into, and not of a plain pair of antisites. The distances that shorten by 0.4 Å or more, to under 3.6 Å, are 1 Ni–O from 2.52 to 1.97 Å, 1 Ni–O from 2.52 to 2.08 Å, 1 O–O from 3.01 to 2.58 Å, 2 O–O from 4.28 to 3.39 Å and 1 O–O from 4.28 to 3.55 Å. One Sr atom moves by 1.1 Å.", "The exchanged atoms' moments: Ni −1.7 μB, against −1.7 on its own site. Each is counted in a sphere whose size follows the atom's shortest bond, so part of a change can come from that. It has a net moment of 2.00 μB. The crystal's gap in r²SCAN+U is 0.52 eV, and the swap leaves no level deep in it, and no free electrons or holes.", "With a U, electrons can settle in several states. Those beside the swap weren't fully searched, and no start moved an electron between atoms, so a lower state may have been missed.", "The swap is set against the supercell relaxed without it, which lies 0.04 eV above the undistorted crystal. A learned potential (PET-OMat) gave DFT its first guesses. It also pushed the atoms around this pair to look for other minima, and the lowest that it reached in that way led DFT to the form that counts. Also relaxed: Ni1–Sr (4.43 Å) from its first guess, 0.23 eV higher; Ni2–Sr (3.41 Å), 0.78 eV higher; another Ni2–Sr (3.41 Å), 0.78 eV higher.", "The remaining notes are on the crystal's structure and ground state.", "Learned potentials relaxed some other structures of this formula and put them higher, and DFT didn't calculate them, so one may still be lower."]}, "run_times": {"this_property": ["The learned potential PET-OMat, relaxations of a supercell with an antisite pair (78 atoms, 3 defect positions): 62 s on 16 vCPUs (AMD EPYC).", "r²SCAN+U relaxation in a fixed cell, 6 runs (78 atoms, 12 k-points, spin-polarised): from 2.0 min (5 steps) to 8.4 min (7 steps) on 16 vCPUs (AMD EPYC), summing to 29 min.", "r²SCAN+U single point, 6 runs (78 atoms, spin-polarised): from 84 s (12 k-points) to 6.2 min (48 k-points) on 16 vCPUs (AMD EPYC), summing to 18 min.", "r²SCAN+U single point, 2 runs (26 atoms, spin-polarised): 65 s (36 k-points) and 5.1 min (144 k-points) on 4 vCPUs (Intel Xeon).", "Together these used 13 vCPU-hours.", "Its runs, timed or not, include those on the perfect crystal."]}}